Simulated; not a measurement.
{"film": "amorphous In–Zn oxide (In:Zn = 1:2)", "defect": "an oxygen vacancy", "method": "Plane-wave PAW DFT in VASP 6.6.1, with the potentials In_d, Ga_d_GW, Zn, O and H, at 450 eV, in a periodic amorphous cell of about 72 metal atoms, made self-consistent at the one k-point (¼, ¼, ¼). Each run begins with a rough one in PBEsol, which in a charged cell gives a BRMIX warning, as it starts from neutral atoms. Every run is a single point at a structure that r²SCAN relaxed in our DFT code, in a cell that a learned potential had quenched. A defect's structure is a minimum from a search about one site. It needn't be the lowest there, nor its charge the stable one. The cell has one defect for about 100 O, and a uniform background cancels any charge. Its O are matched to the perfect film's by the least movement, which also names any vacant site, and a distance from the defect is from the nearest of that site and its H. r²SCAN and LAK are meta-GGAs, and HSE06 is a screened hybrid. A shift is a core electron's binding energy, as XPS sees it, less its element's mean in the perfect cell. An initial-state shift has no hole, and is that of the depth of r²SCAN's 1s level, for the metals too. A shift with the hole comes from the cost in total energy of taking an electron from one atom's O 1s, In 3d, Ga 2p or Zn 2p shell and out of the cell, while the valence electrons relax, without spin, and the atoms and the other core electrons are held. That cost less the 1s level's depth is set against its mean over eight O, or two atoms of that metal, drawn at random from the perfect cell, and the difference is added to the initial-state shift. A defect's cell is aligned with the perfect one on the levels of the half of the atoms that lie furthest from the defect. The atoms described are any hydroxyl's O, the nearest metal to any H on metal and, where electrons are trapped, the nearby metal or pair of metals whose spheres gain most s electrons in r²SCAN. Beside an H, those must also match the metals that hold the electrons in our DFT code. If that leaves no O or no metal, the most changed one is added, which is that within 4 Å whose 1s level the defect moves most, up or down. In, Ga and Zn count as bonded to O within 2.65, 2.35 and 2.5 Å, and to H within 2.45, 2.2 and 2.25, and H to O within 1.3.", "film's_making": "The film is modelled by 7 cubic, periodic and stoichiometric cells of 156 atoms, with no surface and no hydrogen of their own. A learned potential cooled each from a melt, at 10 K/ps from 1,900 to 700 K, at no pressure. 1 more of this film's cells was dropped for beginning to crystallise. r²SCAN relaxed the cells to zero pressure, though a cube keeps a shear stress of about 1 GPa, and aged them: it put a vacancy (neutral, and +2) or a proton at each O, or a hydride beside each metal atom, relaxed, undid that and relaxed again, and kept any form that was over 0.04 eV lower with no O–O or metal–metal bond. A wider search can still find lower ones. A sputtered or ALD film isn't made so, and its structure may differ.", "known_errors": "An initial-state shift can have the wrong sign beside a defect: in our first 450 or so defects, r²SCAN's hole added 0.4 to 1.0 eV at a hydroxyl, and took 0.3 to 1.0 eV from a metal with trapped electrons, 0.2 ± 0.1 from a hydride's metal and 0.1 ± 0.2 from an O beside a vacancy. Beside a charged defect that was alone, with no free carriers, the shifts would be roughly 0.2 eV higher for each positive charge and lower for each negative one, which can be 100% of them, and that isn't added. The few drawn atoms leave the zero of the shifts with a hole unsure by about 0.04 eV, or 8% of a shift of 0.5 eV. In five defects' cells, a cutoff of 600 eV or four k-points moved r²SCAN's shifts by at most 0.01 eV, or 2% of their mean size. Between gases, such shifts were within about 5% of those of PySCF with all electrons, though each metal had only two or three gases. No larger cell was tried, and no second code has repeated a film.", "lab_check": "Against hydroxyls' measured O 1s shifts in eight crystalline hydroxides and oxyhydroxides, r²SCAN's were 14% (0.16 eV) off on average, mostly too small, which passes our bar of 25%. LAK's and HSE06's were 12% off. In amorphous InGaZnO₄, ZnGa₂O₄ and ZnAl₂O₄, seven separations of O 1s from a metal's line, less the same in that metal's own oxide, were 92% (0.23 eV) off in r²SCAN, which misses that bar, though the sources themselves scatter by 0.1 to 0.3 eV. The shifts of metal–metal bonds in GaSe and InSe had the right sign and were 33% too small, but are too few for a test. No shift at a vacancy or a hydride was checked.", "series": "XPS shifts: oxygen vacancies in amorphous In–Zn oxide (In:Zn = 1:2)", "cell": {"name": "cell 7, site 140", "atoms_with_no_defect": "In24 Zn48 O84", "side_Å": 12.44, "film's_density_g/cm³": 6.17}, "charge": "+2", "metals_about_the_vacant_site_in_the_perfect_film": "In2Zn2", "atoms_within_4_Å_of_the_defect_or_described_below,_by_their_numbers_in_this_cell,_xyz_in_Å": "the vacant site: 0.00 0.00 0.00; O 99: 0.94 0.58 -1.97; In 6: 0.85 -1.13 1.88; O 73: -0.86 -1.96 1.03; Zn 66: 2.35 0.66 -0.64; Zn 44: 0.09 2.28 -1.50; O 124: 2.60 -0.50 0.84; In 21: -0.39 -0.89 -2.63; O 132: 1.34 2.50 0.10; Zn 49: -2.59 -1.37 0.22; O 126: -2.24 -1.19 -1.66; O 101: -0.33 0.21 3.03; Zn 60: -2.28 2.03 0.27; O 75: -2.84 0.35 1.11; O 112: -1.79 1.88 -1.74; Zn 33: -0.05 -3.23 -0.30; O 120: 0.73 -2.54 -1.93; O 129: -1.37 2.93 1.71; O 117: 1.52 -3.28 1.18; Zn 59: 2.48 2.48 1.67; Zn 56: -2.43 0.01 3.06; Zn 24: 3.13 -2.42 0.42; Zn 29: -3.15 0.28 -2.45", "about_this_form": ["The film doesn't go back once this defect is undone, so its changes include a lasting rearrangement."], "atoms": [{"line": "O 1s of atom 73", "is": "the most changed O within 4 Å", "neighbours_(and_how_many_O_each_metal_has)": "Zn at 1.98 Å (4 O), Zn at 1.99 Å (4 O), Zn at 2.00 Å (4 O), In at 2.08 Å (5 O)", "from_the_defect_Å": 2.38, "in_the_perfect_film": "Zn at 1.91 Å (4 O), Zn at 2.01 Å (5 O), Zn at 2.06 Å (4 O), In at 2.12 Å (6 O)", "moved_from_there_Å": 0.39, "initial-state_shift_in_r²SCAN_eV": 0.07, "of_which_the_change_from_the_perfect_film_eV": 0.66, "shift_with_the_hole_eV": {"r²SCAN": 0.15, "LAK": 0.11, "HSE06": 0.15}}, {"line": "In 3d of atom 6", "is": "the most changed metal within 4 Å", "neighbours": "O at 2.08, 2.10, 2.12, 2.14 and 2.35 Å; nearest metal Zn at 3.00 Å", "from_the_defect_Å": 2.36, "in_the_perfect_film": "O at 2.12, 2.13, 2.17, 2.21, 2.22 and 2.33 Å; nearest metal Zn at 2.98 Å", "moved_from_there_Å": 0.26, "initial-state_shift_in_r²SCAN_eV": 0.4, "of_which_the_change_from_the_perfect_film_eV": 0.66, "shift_with_the_hole_eV": {"r²SCAN": 0.47, "LAK": 0.43, "HSE06": 0.5}}], "other_atoms_within_4_Å": {"columns": "the atom (and its neighbours), its distance from the defect in Å, its initial-state shift in r²SCAN, and the change in that from the perfect film, in eV", "rows": ["O 99 (InZn3) 2.26 0.20 0.44", "Zn 66 (4 O) 2.52 0.75 0.48", "Zn 44 (4 O) 2.73 0.39 -0.14", "O 124 (In2Zn2) 2.78 0.93 0.59", "In 21 (5 O, was 6 O) 2.81 -0.10 0.03", "O 132 (In2Zn3) 2.84 0.31 -0.05", "Zn 49 (4 O, was 5 O) 2.94 -0.31 0.00", "O 126 (In2Zn2) 3.03 -0.12 -0.08", "O 101 (InZn3) 3.06 0.31 0.14", "Zn 60 (4 O) 3.06 0.00 -0.01", "O 75 (InZn3) 3.07 -0.27 0.02", "O 112 (Zn4, was InZn3) 3.13 0.48 0.07", "Zn 33 (4 O) 3.24 0.00 -0.17", "O 120 (InZn3) 3.27 -0.01 -0.33", "O 129 (InZn3) 3.66 -0.01 -0.19", "O 117 (InZn4, was InZn3) 3.80 0.32 0.54", "Zn 59 (4 O) 3.88 0.06 0.10", "Zn 56 (5 O, was 4 O) 3.90 -0.15 0.14", "Zn 24 (4 O) 3.98 0.40 0.30", "Zn 29 (4 O, was 3 O) 4.00 0.13 -0.31"]}, "initial-state_shifts_in_r²SCAN_of_the_cell's_83_O": {"mean_change_from_the_perfect_film_of_the_11_within_4_Å_eV": 0.16, "greatest_eV": {"here": 0.93, "at_the_same_sites_in_the_perfect_film": 0.58}, "number_over_+0.8_eV": {"here": 1, "at_the_same_sites_in_the_perfect_film": 0}}, "rough_addition_to_the_shifts_beside_the_defect_if_it_were_alone,_with_no_background_or_free_carriers,_as_a_point_charge_in_the_film's_calculated_static_permittivity_eV": 0.38, "mean_seconds_for_one_hole_on_16_vCPUs,_with_the_last_two_starting_from_r²SCAN's_orbitals": {"the start in PBEsol": 180, "r²SCAN": 332, "LAK": 376, "HSE06": 2056}, "run_times": ["r²SCAN ground state, with core levels and field gradients, in VASP, 2 runs (155 to 156 atoms): 590 to 759 s each on 16 vCPUs (AMD EPYC).", "single points with a core hole in r²SCAN, then LAK, then HSE06, in VASP, 2 runs (155 atoms): 2,792 to 3,098 s each on 16 vCPUs (AMD EPYC).", "LAK ground state, with core levels and field gradients, in VASP (155 atoms): 501 s on 16 vCPUs (AMD EPYC).", "HSE06 ground state, with core levels and field gradients, in VASP (155 atoms): 2,031 s on 16 vCPUs (Intel Xeon)."]}